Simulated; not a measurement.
{"formula": "AgCrZrSe4", "space_group": "Imma", "property": "Bader charges", "method": {"name": "r²SCAN, with Bader's analysis of the density", "program": "our DFT code", "known_error": "In our tests on over 100 crystals, our DFT code's and VASP's mean charges of an element differed by 0.01 e in the median, and by about 0.3 e at most, in perchlorates, where our DFT code's match a calculation with all the electrons."}, "notes": ["Sites are numbered by element in the order of the structure's list, and are given only where an element's atoms differ by 0.05 e or more.", "A Bader charge is not an oxidation state: in a salt it's usually smaller, and in an alloy it also counts how the atoms share the space.", "Our own script averages the atoms' charges, and gives any maximum of the density on a bond between two like atoms of a non-metal or metalloid to those atoms.", "The remaining notes are on the crystal's structure and ground state.", "r²SCAN can choose the wrong magnetic order, or give one to a crystal that really has none."], "caution": "The crystal's structure or ground state is in some doubt; see the notes after the results.", "values": {"mean_charges_e": {"Ag": 0.38, "Cr": 1.28, "Zr": 2.07, "Se": -0.93}, "charges_of_unlike_sites_e": {"Se1": -0.9, "Se2": -0.97}, "mean_basin_volumes_Å3": {"Ag": 23.0, "Cr": 11.2, "Zr": 13.6, "Se": 29.6}}, "structure": {"cell": {"a": 7.77, "b": 7.834, "c": 10.932}, "sites": [["Ag", "4e", 0, 0.25, 0.6361], ["Cr", "4c", 0.25, 0.25, 0.25], ["Zr", "4a", 0, 0, 0], ["Se", "8h", 0, 0.0338, 0.2453], ["Se", "8i", 0.2383, 0.25, 0.0132]], "relaxed_in": "r²SCAN", "starting_structure": "a calculated one, made by putting other elements into a structure from the Materials Project or the Crystallography Open Database and relaxing it with the learned potential PET-OMat"}, "ground_state": {"method": "r²SCAN", "program": "our DFT code", "energy_above_hull_meV_per_atom": 14, "magnetic_order": "antiferromagnetic"}, "notes_on_the_results": {"notes": ["The remaining notes are on the crystal's structure and ground state.", "The crystal's relaxation began in space group Ima2 with 14 atoms in the primitive cell, and ended within 0.03 Å of the higher symmetry of space group Imma.", "Without a U, the gap in r²SCAN of a compound with moments on an open d shell can be several times too narrow."]}, "run_times": {"this_property": ["Our DFT code, r²SCAN single point with Bader charges (28 atoms, 64 k-points, spin-polarised): 3.1 min on 16 vCPUs (AMD EPYC)."]}}